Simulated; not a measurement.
{"step": "Ru(C6H6)(tmm)* → Ru(tmm)* + C6H6*", "covered_by": "CO*, 12 in the cell, or 7.5 a nm²", "abbreviations": {"tmm": "trimethylenemethane, C4H6", "C6H6": "benzene, C6H6"}, "face": "Ru(0001)", "about": "Part of a network of reactions for the thermal atomic layer deposition of Ru on itself. The slab was cut from the crystal at rev-vdW-DF2's lattice (a = 2.711, c = 4.276 Å), and is 6.4 Å thick, with its lowest 50% of atoms held. In rev-vdW-DF2's tests of this slab with Cl, CO and an adatom, a finer k-mesh than the energies' moved an energy of adsorption by up to 0.01 eV (0.5%), a wider cell (where the site was the same) by 0.01 eV (0.6%), and more held layers by 0.07 eV (3.3%), where the percentages are of those energies' mean size.", "method": "Plane-wave PAW DFT in our DFT code. rev-vdW-DF2 made the structures and vibrations, from starts that learned potentials proposed, and r²SCAN+rVV10, optB88-vdW and RPBE are single points on those structures. optB88-vdW is close kin to rev-vdW-DF2, so their agreement shows little. RPBE has no dispersion, so it binds large fragments too weakly, to the slab and to each other. A star marks what is adsorbed. Energies are electronic, with no zero-point energy unless they say so. PET-MAD ran with D3 dispersion. The slab is Ru100, with its lowest 50 atoms held, in a cell of 1.59 nm² by 25 Å, with a dipole correction. Its k-mesh is 2×2 shifted for structures and 3×3 shifted for energies, which are extrapolated from a Gaussian smearing of 0.2 eV. Each energy had a search for lower electronic states. rev-vdW-DF2's also tested for a magnet, and the other methods have spin only where it found one. In a bond or a structure the slab's atoms are marked (s) and the layer's (l), and z is from the slab's highest atom under the layer alone. Atoms count as bonded within 1.22 times the sum of their covalent radii plus 0.1 Å, and hollows of different stacking aren't told apart. Wavenumbers are with the slab held still, so by the reduced mass the stretch of a bond to one of its atoms is too low, by up to about half where that atom is much the lighter. The layer is held still too, so the stretch of a heavy atom's bond to one of its light atoms can be several times too low. The layer's copies are spectators, and whatever the equation names is added to them. Every structure has that same count, which stay whole on the slab but are arranged anew, and its energy is taken against the layer alone, as its own search arranged it, which needn't be the lowest way. What is added can squeeze the spectators into the rest of a small cell, which can cost more than on a wide face at this coverage. Only a metal atom that is added, bare or in a complex, may bond to spectators, and not if one of its ligands is their like. Any other bond to one counts as another species, and so as another step. Whether such a layer would form, or last at a process's temperature, isn't tested here. Each reactant and product is at its lowest found, in a cell of its own with the whole layer. But Ru(C6H6)(tmm)* was sought by landing the free molecule, so a lower form may lie behind a barrier. A path may pass through such a form, and the values still count from the given one.", "the_layer_alone_in_rev-vdW-DF2": {"copies_by_their_bonds": {"C to 1 Ru": 9, "C to 3 Ru": 3}}, "search": "The learned potential PET-MAD began 64 scans, tried tops in 240 further arrangements of the spectators, and refined the lowest. DFT tried 2 of its lowest paths, and a lower one may exist. Moves between sites, of the spectators too, are taken to be faster than the step.", "known_errors": ["Against 15 barriers of small molecules on Ru, Rh, Ir and NiAl, derived from measurements (three are those of functionals that match molecular beams, one of them RPBE), the mean absolute error was 0.41 eV (46% of the mean size) in rev-vdW-DF2, 0.50 (55%) in r²SCAN+rVV10, 0.35 (39%) in optB88-vdW and 0.16 (18%) in RPBE. On average rev-vdW-DF2 put the 7 from the gas 0.56 eV (77%) too low, the 5 splittings on the surface 0.29 eV (31%) too low and the 3 recombinations 0.28 eV (22%) too high. In rev-vdW-DF2, 29 differences between them of over 0.2 eV (0.87 on average) were 58% off, and 86% had the right sign. So rev-vdW-DF2 missed our pass mark (0.2 eV and 25%, with differences under 50% off and 85% right in sign). RPBE met it. Trends between faces are barely tested. No measured case had a halogen, a precursor or a large ligand, or was on Mo or a silicide.", "In all 26 whole reactions that were checked against tabulated enthalpies (of metal halides, carbonyls and RuO₄), all four methods put the way from the gaseous precursor to the film too far uphill, by a mean 1.6 to 1.9 eV a molecule (47% to 57% of the mean size). Their spread doesn't show this error, and how it's shared among the steps is unknown.", "That check is of clean faces. Among spectators only two values were checked, water's binding among O on Ru and CO's barrier to burning among O on Rh (with 0.44 of a layer, against the measured 0.5), and the mean absolute error was 0.18 eV (20% of the mean size) in rev-vdW-DF2, 0.33 (37%) in r²SCAN+rVV10, 0.18 (21%) in optB88-vdW and 0.27 (30%) in RPBE. These are too few for a pass.", "A lower arrangement may exist. A fragment that is no step's reactant has seldom had such a start.", "Of 161 random states and tops on covered faces, a search twice as long from another seed found one lower by over 0.1 eV for 29 (18%), by 1.12 eV at most, and only a higher one for 25. It found one for 1 of the 2 that had none.", "In 14 random cases with no spin in the narrower cells, VASP's r²SCAN+rVV10 gave the saddles' heights over their two ends within 0.008 eV of this program's on average (1.0% of their mean size), and 0.04 eV at worst."], "outcome": "The top is a saddle that was converged on DFT's forces, with a negative curvature along its mode. DFT relaxations from its two sides gave the structures before and after it. Those could stop at 0.05 eV/Å, so either may be a shelf and no true minimum. It's the highest point of a path of several stages, not all of which DFT followed. The reactants are still whole on both sides of this saddle, so it only changes how they're bound. A further search went on from there towards the products, and its top lies 0.20 eV lower in rev-vdW-DF2, though that is no converged saddle.", "top_above_the_reactants_eV": {"covered": {"r²SCAN+rVV10": 1.08, "optB88-vdW": 1.02, "RPBE": 0.98}}, "top_above_the_free_molecule_eV": {"covered": {"r²SCAN+rVV10": -1.09, "optB88-vdW": -0.66, "RPBE": 2.23, "signs": "differ, but only by RPBE's"}}, "rates": {"about": "By transition-state theory, at kT/h over the highest in free energy of the top and the two sides, with no tunnelling, diffusion or count of equivalent paths. Where two fragments meet, a constant is per site, and is to be multiplied by both coverages. The adsorbate's atoms vibrate harmonically on a rigid slab, with imaginary modes and those under 50 cm⁻¹ raised to that, which understates the entropy of what is loosely bound. They leave out the layer's own vibrations and the entropy of its arrangements. The products apart have no energy here, so no rise to them is counted.", "°C": [200, 300, 400], "forward": {"rev-vdW-DF2_zero_point_change_to_the_top_eV": -0.03, "rev-vdW-DF2_prefactor_over_the_top_at_300_°C_per_s": "5.6e+12", "log10_rate_constant_per_s": {"rev-vdW-DF2": [2.0, 3.9, 5.2], "r²SCAN+rVV10": [1.5, 3.5, 4.9], "optB88-vdW": [2.2, 4.0, 5.3], "RPBE": [2.7, 4.4, 5.7], "range": [1.2, 0.9, 0.8], "range_without_RPBE": [0.7, 0.5, 0.4]}}, "from_the_gas": {"about": "Of an ideal gas that is trapped at every collision, and then either leaves or takes this step, on 15 sites a nm². It assumes a free way to where the path begins, which may be a ready hole in the layer, so the real chance may be orders of magnitude lower.", "collisions_per_site_and_s_at_10_Pa": [5300.0, 4800.0, 4400.0], "log10_chance_per_collision_if_the_way_in_is_free": {"rev-vdW-DF2": [0.0, 0.0, 0.0], "r²SCAN+rVV10": [0.0, 0.0, 0.0], "optB88-vdW": [0.0, 0.0, -0.2], "RPBE": [-28.8, -24.5, -21.5], "range": [28.8, 24.5, 21.5], "range_without_RPBE": [0.0, 0.0, 0.2]}}}, "in_rev-vdW-DF2": {"apart": {"Ru(C6H6)(tmm)*": "C to 1 Ru (×6)"}, "along_the_path": {"before": {"eV_against_the_top_on_the_structures_mesh": -0.99, "parting_Ru1–C20_Å": 2.3, "bonded": "C to 1 Ru (×6)"}, "top": {"eV_against_the_top_on_the_structures_mesh": 0.0, "parting_Ru1–C20_Å": 2.2, "bonded": "C to 1 Ru (×6)"}, "after": {"eV_against_the_top_on_the_structures_mesh": -0.57, "parting_Ru1–C20_Å": 2.42, "bonded": "C to 1 Ru (×6); Ru to a spectator's O"}}, "at_the_top": {"bonds_to_the_slab_Å": {"C12–Ru(s)": [2.28], "C14–Ru(s)": [2.24], "C16–Ru(s)": [2.37], "C18–Ru(s)": [2.31], "C20–Ru(s)": [2.43], "C22–Ru(s)": [2.29]}, "own_bonds_Å": {"Ru1–C2": 2.12, "Ru1–C5": 2.02, "C2–C5": 1.45, "Ru1–C6": 2.13, "C5–C6": 1.44, "Ru1–C9": 2.12, "C5–C9": 1.44, "C12–C14": 1.46, "C14–C16": 1.43, "Ru1–C18": 2.23, "C16–C18": 1.47, "Ru1–C20": 2.2, "C18–C20": 1.47, "C12–C22": 1.43, "C20–C22": 1.47}, "bader_charge_e": 0.25, "bader_charges_e": {"Ru1": 0.61, "C2": -0.09, "C5": -0.06, "C6": -0.11, "C9": -0.11, "C12": -0.11, "C14": -0.11, "C16": -0.14, "C18": -0.26, "C20": -0.18, "C22": -0.1}, "work_function_eV": {"the_layer_alone": 6.45, "with_it": 5.36}, "wavenumbers_cm-1": "46i 25 32 58 81 87 113 137 156 251 301 337 357 371 406 420 450 456 465 539 547 560 724 731 746 764 769 822 828 848 853 875 880 909 923 924 928 939 943 988 996 1003 1007 1070 1108 1132 1285 1300 1308 1323 1353 1365 1387 1413 1434 1437 1454 2979 3023 3026 3031 3055 3081 3087 3090 3096 3111 3113 3117", "to_the_nearest_spectators_Å": ["H19–O(l) 2.52", "H15–O(l) 2.54", "H17–O(l) 2.55"]}}, "notes": ["The clean face's top is no saddle.", "In RPBE the reactant lies above the free molecule at this structure, so barriers and rates from that state mean little there."], "doubts": ["The barrier to getting through the layer from the gas has no estimate here, and may be what limits this step."], "run_times": ["a search for a fragment's layers with the learned potential PET-MAD (162 atoms): 6,387 s on 16 vCPUs (Intel Xeon).", "anneals by molecular dynamics, and relaxations with a learned potential, and not DFT (124 atoms): 108 s on one shared H100.", "relaxations with a learned potential, and not DFT (124 atoms): 2 s on one shared H100.", "rev-vdW-DF2 relaxation of a slab in our DFT code, 4 runs (124 atoms): 232 to 694 s each on 16 vCPUs (AMD EPYC).", "rev-vdW-DF2 single point on a slab in our DFT code, with a search for lower electronic states, 3 runs (124 to 147 atoms): 62 to 3,045 s each on 16 vCPUs (AMD EPYC, Intel Xeon).", "a search for a fragment's poses with the learned potential PET-MAD (123 atoms): 1,322 s on 16 vCPUs (AMD EPYC).", "a search for a step's saddles with the learned potential PET-MAD, 3 runs (123 to 147 atoms): 4,014 to 14,330 s each on 16 vCPUs (AMD EPYC, Intel Xeon).", "a search for a fragment's poses among spectators with the learned potential PET-MAD (147 atoms): 710 s on 16 vCPUs (Intel Xeon).", "rev-vdW-DF2 search for a saddle and its ends in our DFT code, with the learned potential PET-MAD choosing the steps, 2 runs (147 atoms): 6,072 to 10,280 s each on 16 vCPUs (Intel Xeon).", "r²SCAN+rVV10 single point on a slab in our DFT code, with a search for lower electronic states, 2 runs (124 to 147 atoms): 342 to 639 s each on 16 vCPUs (AMD EPYC, Intel Xeon).", "optB88-vdW single point on a slab in our DFT code, with a search for lower electronic states, 2 runs (124 to 147 atoms): 107 to 386 s each on 16 vCPUs (AMD EPYC, Intel Xeon).", "RPBE single point on a slab in our DFT code, with a search for lower electronic states, 2 runs (124 to 147 atoms): 172 to 328 s each on 16 vCPUs (Intel Xeon).", "rev-vdW-DF2 force constants of an adsorbate by finite differences in our DFT code, 4 runs (147 atoms): 1,757 to 1,972 s each on 16 vCPUs (Intel Xeon)."]}